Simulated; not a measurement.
{"formula": "HfZrTiNi2Pd2As4", "space_group": "Pm", "property": "electric field gradients and quadrupole couplings", "method": {"name": "r²SCAN", "program": "our DFT code", "known_error": "In our tests on 74 crystals, 83 quadrupole couplings of various elements lay typically 10% from the measured ones, and within 25% four times in five, though small ones can be far off."}, "notes": ["The gradients are for atoms at rest. Vzz is the tensor's principal value of largest size. A coupling is the size of eQVzz/h, for the isotope's tabulated quadrupole moment Q (Stone, IAEA, INDC(NDS)-0833, 2021). A site's number counts its element's sites in the structure's order.", "Spin–orbit coupling is left out, which can move the gradients at and beside Hf. In our tests it moved some heavy elements' by next to nothing, and Bi's in Bi₂Se₃ by over half."], "caution": "Some of these results are doubtful; see the notes after them.", "values": {"sites": {"Hf": {"Vzz_1e21_V_per_m2": 10.4, "asymmetry": 0.85, "isotope": "177Hf", "quadrupole_coupling_size_MHz": 847, "highest_NQR_line_MHz": 167}, "Zr": {"Vzz_1e21_V_per_m2": -2.23, "asymmetry": 0.33, "isotope": "91Zr", "quadrupole_coupling_size_MHz": 9.49, "highest_NQR_line_MHz": 2.79}, "Ti": {"Vzz_1e21_V_per_m2": -1.2, "asymmetry": 0.52, "isotope": "49Ti", "quadrupole_coupling_size_MHz": 7.19, "highest_NQR_line_MHz": 1.5}, "Ni1": {"Vzz_1e21_V_per_m2": 3.41, "asymmetry": 0.27, "isotope": "61Ni", "quadrupole_coupling_size_MHz": 13.4, "highest_NQR_line_MHz": 6.76}, "Ni2": {"Vzz_1e21_V_per_m2": 1.83, "asymmetry": 0.16, "isotope": "61Ni", "quadrupole_coupling_size_MHz": 7.18, "highest_NQR_line_MHz": 3.61}, "Pd1": {"Vzz_1e21_V_per_m2": null}, "Pd2": {"Vzz_1e21_V_per_m2": null}, "As1": {"Vzz_1e21_V_per_m2": 7.26, "asymmetry": 0.36, "Vzz_axis": "at 24° to its shortest bond (to Ni)", "isotope": "75As", "quadrupole_coupling_size_MHz": 54.6, "highest_NQR_line_MHz": 27.9}, "As2": {"Vzz_1e21_V_per_m2": 10.2, "asymmetry": 0.34, "Vzz_axis": "towards a neighbouring Ni", "isotope": "75As", "quadrupole_coupling_size_MHz": 76.7, "highest_NQR_line_MHz": 39.1}, "As3": {"Vzz_1e21_V_per_m2": -13.1, "asymmetry": 0.78, "Vzz_axis": "towards a neighbouring Zr", "isotope": "75As", "quadrupole_coupling_size_MHz": 98.9, "highest_NQR_line_MHz": 54.2}, "As4": {"Vzz_1e21_V_per_m2": -4.58, "asymmetry": 0.07, "Vzz_axis": "along b", "isotope": "75As", "quadrupole_coupling_size_MHz": 34.4, "highest_NQR_line_MHz": 17.2}}}, "structure": {"cell": {"a": 6.457, "b": 3.811, "c": 7.468, "beta": 90.85}, "sites": [["Hf", "1a", 0, 0, 0], ["Zr", "1b", 0.4419, 0.5, 0.5039], ["Ti", "1b", 0.9338, 0.5, 0.6275], ["Ni", "1a", 0.1014, 0, 0.3718], ["Ni", "1a", 0.6235, 0, 0.7564], ["Pd", "1b", 0.3186, 0.5, 0.8831], ["Pd", "1b", 0.8348, 0.5, 0.2487], ["As", "1a", 0.2135, 0, 0.6768], ["As", "1a", 0.7295, 0, 0.4505], ["As", "1b", 0.2318, 0.5, 0.2041], ["As", "1b", 0.7121, 0.5, 0.922]], "relaxed_in": "r²SCAN", "starting_structure": "a calculated one from the Open Quantum Materials Database"}, "ground_state": {"method": "r²SCAN", "program": "our DFT code", "energy_above_hull_meV_per_atom": 30, "magnetic_order": "none"}, "notes_on_the_results": {"notes": ["In 10²¹ V/m², Vzz comes out as −5.04 (asymmetry 0.60) at Pd1 and −3.36 (asymmetry 0.28) at Pd2. That isn't given as a value, since it's what is left of large parts that cancel, on which our codes have disagreed.", "By Löwdin's projections, As1's p orbital along the axis of Vzz holds 1.29 electrons, and the two across it 1.32 each on average; As2's p orbital along the axis of Vzz holds 1.24 electrons, and the two across it 1.33 each on average; As3's p orbital along the axis of Vzz holds 1.35 electrons, and the two across it 1.23 each on average. These counts move charge from anions to cations, so they compare only between sites with like neighbours, and to about 0.03 electron. In our tests an imbalance of under 0.2 electron followed the gradient poorly.", "The gradient at Ni1 and Ni2 is less sure than the known error says. In our repeats of gradients over 0.3 × 10²¹ V/m² that passed our other checks, our DFT code's and VASP's sizes differed by over a quarter at 17 of 48 sites of Ni and 12 of 44 of Ir, against 4% of all others.", "At Hf, Zr, Ti, Ni1 and Ni2, a coarser mesh of k-points may change the gradient by up to a quarter, or by 0.04 × 10²¹ V/m² where it is small.", "Where the asymmetry is near 1, Vzz's sign and axis say little."]}, "run_times": {"this_property": ["Our DFT code, r²SCAN single point with electric field gradients, 2 runs (11 atoms): 17 s (480 k-points) and 29 s (1,008 k-points) on 16 vCPUs (AMD EPYC).", "Our DFT code, r²SCAN single point (11 atoms, 480 k-points): 59 s on 16 vCPUs (Intel Xeon).", "Together these used 28 vCPU-minutes."]}}